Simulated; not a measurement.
{"formula": "Y3BiO6", "space_group": "R-3", "property": "lattice thermal conductivity", "of": {"temperature_K": 600}, "method": {"name": "the phonons' Boltzmann equation with three-phonon, four-phonon and isotope scattering, and wave-like tunnelling between branches, on forces from r²SCAN", "program": "The DFT code, phono3py 4.13 and FourPhonon 1.3, with our own scripts for the force constants", "known_error": "In our tests near 300 K, some in PBEsol, crystals that were too anharmonic for this method or had imaginary modes came out at 0.3 to 4 times the measured value."}, "notes": ["The crystal is taken as perfectly ordered, and any mixing of its elements on one kind of site, as in a solid solution, would usually lower the conductivity, and greatly if their masses differ widely.", "An element's sites are numbered in the order in which the structure lists them.", "Wavevectors q are in the reciprocal axes of the conventional cell.", "The vibrations are calculated without spin–orbit coupling, which can shift them with such heavy atoms.", "The remaining notes are on the crystal's structure and ground state.", "With spin–orbit coupling a gap in r²SCAN is usually too narrow, so it needn't be nearer the real one than the gap without."], "caution": "Some of these results are doubtful; see the notes after them.", "values": {"conductivity_W_per_m_K": null}, "structure": {"cell": {"a": 9.685, "c": 11.482}, "sites": [["Y", "18f", 0.0384, 0.2647, 0.2102], ["Bi", "3a", 0, 0, 0], ["Bi", "3b", 0, 0, 0.5], ["O", "18f", 0.023, 0.2253, 0.4017], ["O", "18f", 0.028, 0.1892, 0.8623]], "relaxed_in": "r²SCAN", "starting_structure": "a calculated one from the Alexandria database"}, "ground_state": {"method": "r²SCAN", "program": "dft", "energy_above_hull_meV_per_atom": 90, "magnetic_order": "none"}, "notes_on_the_results": {"notes": ["The conductivity isn't settled, since at 600 K the calculated widths of its phonons are on average 8.7% of their frequencies, and we trust this perturbation theory only up to 8%. The fitted force constants give no imaginary phonon.", "The solution itself came to 1.97 W/(m K), as a mean over directions. That and the figures below may be far off, and count as no values. In our tests, crystals that were too anharmonic mostly came out at 0.4 to 0.9 times their measured conductivities, but CuI at 4 times. The force constants were fitted to the forces in 70 randomly displaced supercells, with Born charges found by perturbation theory with r²SCAN.", "By direction, the solution came to 1.98 W/(m K) in the plane of a and b, and 1.95 along c.", "The heat capacity is 2.54 MJ/(m³ K). In displacements as large as classical thermal motion's, the cubic forces are 21% of the harmonic ones. The strongest bonds set that figure, which says little of a loosely held atom. Over all the modes, most of which carry little heat, the phonons' widths are on average 8.7% of their frequencies. Four-phonon collisions make 16% of the scattering of those that carry the heat.", "Half of the heat is carried by phonons below 47 cm⁻¹, and nine tenths below 195, in a spectrum that reaches 597. Half is carried by free paths of over 9.6 nm, in modes that hold 0.71% of the heat capacity. Half is carried by phonons that are faster than 2.5 km/s, and half by those that live longer than 3.5 ps. These medians follow whichever modes still carry the heat, so more scattering can raise them.", "By frequency, in steps of 50 cm⁻¹ from zero, the shares of the heat are 54, 25, 6, 7, 4 and 2%, with 4% above 300. By branch, counted from the lowest at each wavevector, the first 6 carry 28, 31, 9, 4, 4 and 4%, and the other 54 together 22%.", "These are the 8 modes with the largest shares of the heat on this mesh of 375 wavevectors, each with its number of equivalent wavevectors, its frequency, speed and lifetime, and their joint share: branch 1 at q = (1/5, 0, 0), ×6, 23 cm⁻¹, 2.7 km/s, 23 ps, 6.4%; branch 2 at q = (1/5, 0, 0), ×6, 25 cm⁻¹, 3.0 km/s, 15 ps, 5.3%; branch 1 at q = (0, 0, 1/5), ×2, 17 cm⁻¹, 2.9 km/s, 60 ps, 4.7%; branch 2 at q = (0, 0, 1/5), ×2, 17 cm⁻¹, 2.9 km/s, 60 ps, 4.7%; branch 2 at q = (0, 1/5, 1/5), ×6, 31 cm⁻¹, 3.0 km/s, 13 ps, 3.5%; branch 2 at q = (1/5, 0, 1/5), ×6, 30 cm⁻¹, 2.9 km/s, 13 ps, 3.4%; branch 1 at q = (0, 1/5, 1/5), ×6, 26 cm⁻¹, 2.5 km/s, 14 ps, 2.7%; branch 3 at q = (0, 0, 1/5), ×2, 33 cm⁻¹, 5.4 km/s, 7.8 ps, 2.1%. The modes nearest Γ also stand for the longer waves that the mesh misses, so their shares, and those of the lowest frequencies, depend on the mesh. The four-phonon rates are sampled at random, so the lifetime and share of a mode that is scattered mostly that way can be far off.", "It would be 11% higher without four-phonon scattering, the same with one isotope of each element, and the same by relaxation times, which treat every collision as resisting the flow. Tunnelling between modes gives 43% of it, or 0.85 W/(m K), which is left out of the shares of the heat above. Our own correction for the longest sound waves, which phono3py's mesh samples poorly, gives 8% of the conductivity. In grains of 100 nm, whose walls scatter every phonon, it is 1.75 W/(m K), or 89% as much. Of the heat in those grains, tunnelling aside, half is carried below 57 cm⁻¹ and nine tenths below 220, and the lowest three branches carry 60%. With the bulk crystal's tunnelling, the conductivity within such a grain is 1.82 W/(m K) along a, 1.82 along b and 1.61 along c. Tunnelling isn't calculated again for the mean values without four-phonon scattering, with one isotope of each element and in grains, but is held at 0.85 W/(m K).", "By the fitted force constants, the lowest optical mode at Γ is 42 cm⁻¹, with 41% of its kinetic energy on O (28% on O2 and 13% on O1), 34% on Bi (30% on Bi1) and 25% on Y; and the lowest mode of the waves that double the cell, at q = (0, 1/2, 1), is 17 cm⁻¹, with 47% of its kinetic energy on Bi (33% on Bi1 and 14% on Bi2), 41% on O (23% on O2 and 18% on O1) and 12% on Y. Under 40 cm⁻¹ the fit can be off by tens of cm⁻¹, and can hide a weak instability.", "At 600 K its phonons are strongly damped. Heat then also shifts their frequencies, which is left out, and can change the value by a third or more.", "Its harmonic spectrum, by frozen waves, leaves it unsettled whether any mode is imaginary. The lowest came out at 9i cm⁻¹ at q = (0, 1/2, 1).", "The remaining notes are on the crystal's structure and ground state.", "Without spin–orbit coupling, a wide gap in r²SCAN of an oxide of Bi is typically within about 10% of the measured edge of absorption."]}, "run_times": {"this_property": ["Drawing of randomly displaced supercells: 2 s on 4 vCPUs (Intel Xeon).", "r²SCAN single point, 62 runs: from 10 s (100 atoms, 2 k-points) to 33 s (100 atoms, 4 k-points) on 16 vCPUs (AMD EPYC), summing to 19 min.", "r²SCAN single point, 12 runs (60 atoms, 4 k-points): 23 to 29 s each on 4 vCPUs (AMD EPYC), summing to 5.2 min.", "r²SCAN DFPT permittivity and Born charges with their ground state (20 atoms, 32 k-points, further k-points of its own for the field's response): 13 s on 16 vCPUs (AMD EPYC).", "phono3py and FourPhonon, phonon Boltzmann transport with three-phonon scattering and randomly sampled four-phonon processes, after a fit of force constants to given forces (20 atoms, 375 three-phonon q-points): 4.7 min on 16 vCPUs (Intel Xeon).", "Together these used 6.7 vCPU-hours."]}}